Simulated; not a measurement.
{"formula": "Cu4Au5Zn", "space_group": "P4/mmm", "property": "Mössbauer parameters", "of": {"nucleus": "197Au"}, "method": {"name": "r²SCAN", "program": "dft", "known_error": "Those of linear gold(I) were 11 to 38% too small, and those of square-planar gold(III) up to 1.9 mm/s off, most of all where the measured one is near zero."}, "notes": ["Spin–orbit coupling is left out, which can move the gradients at and beside Au. In our tests it moved some heavy elements' by next to nothing, and Bi's in Bi₂Se₃ by over half."], "caution": "Some of these results are doubtful; see the notes after them.", "values": {"sites": {"Au1": {"isomer_shift_mm_per_s": null, "quadrupole_splitting_mm_per_s": 0.53, "Vzz_1e21_V_per_m2": 4.99, "asymmetry": 0, "Vzz_axis": "along c"}, "Au2": {"isomer_shift_mm_per_s": null, "quadrupole_splitting_mm_per_s": 0.54, "Vzz_1e21_V_per_m2": 5.08, "asymmetry": 0, "Vzz_axis": "along c"}, "Au3": {"isomer_shift_mm_per_s": null, "quadrupole_splitting_mm_per_s": 0.67, "Vzz_1e21_V_per_m2": 6.35, "asymmetry": 0, "Vzz_axis": "along c"}}}, "structure": {"cell": {"a": 2.942, "c": 17.019}, "sites": [["Cu", "2g", 0, 0, 0.0988], ["Cu", "2g", 0, 0, 0.296], ["Au", "1c", 0.5, 0.5, 0], ["Au", "2h", 0.5, 0.5, 0.1976], ["Au", "2h", 0.5, 0.5, 0.3966], ["Zn", "1b", 0, 0, 0.5]], "relaxed_in": "r²SCAN", "starting_structure": "a calculated one from the Alexandria database"}, "ground_state": {"method": "r²SCAN", "program": "dft", "energy_above_hull_meV_per_atom": 7, "magnetic_order": "none"}, "notes_on_the_results": {"notes": ["The parameters are for atoms at rest. Velocities are for the γ ray of 77.3 keV. The splitting has the sign of eQVzz, for the ground level's tabulated quadrupole moment Q of +547 mb (Stone, IAEA, INDC(NDS)-0833, 2021). A site's number counts its element's sites in the structure's order.", "At Au1 the isomer shift comes out as +1.53 mm/s.", "At Au2 the isomer shift comes out as +1.54 mm/s.", "At Au2, a coarser mesh of k-points changes the quadrupole splitting by 0.03 mm/s.", "At Au3 the isomer shift comes out as +1.69 mm/s.", "At Au3, a coarser mesh of k-points changes the quadrupole splitting by 0.06 mm/s.", "By Löwdin's projections in the DFT code, Au1's d orbitals hold 9.77 electrons, and dxy + dx²−y² − (dxz + dyz)/2 − dz² is −0.01, with z along the axis of Vzz; Au2's d orbitals hold 9.77 electrons, and dxy + dx²−y² − (dxz + dyz)/2 − dz² is −0.01, with z along the axis of Vzz; Au3's d orbitals hold 9.77 electrons, and dxy + dx²−y² − (dxz + dyz)/2 − dz² is 0.00, with z along the axis of Vzz. These counts move charge from anions to cations, so they compare only between sites with like neighbours, and to about 0.03 electron. A positive imbalance makes Vzz more positive, but uneven p orbitals, which aren't counted, often outweigh it.", "The isomer shift is against a source in Pt, from the density at the nucleus by a straight line that is fitted to the measured shifts of 12 sites. It misses those by nearly a fifth of their range, so the shift isn't given as a value."]}, "run_times": {"this_property": ["r²SCAN single point with electric field gradients (10 atoms, 2,646 k-points): 76 s on 4 vCPUs (Intel Xeon).", "r²SCAN single point with electric field gradients on a coarser k-mesh as a check (10 atoms, 1,350 k-points): 85 s on 4 vCPUs (Intel Xeon).", "r²SCAN single point (10 atoms, 576 k-points): 33 s on 4 vCPUs (AMD EPYC).", "Together these used 13 vCPU-minutes."]}}